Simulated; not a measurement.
{"formula": "Zr3Fe2Zn3", "space_group": "P-62m", "property": "magnetic ordering temperature, exchange couplings and magnons", "method": {"name": "r²SCAN linear response, with a classical Monte Carlo", "program": "The DFT code and UppASD 6.0.2"}, "notes": ["These values belong to the calculated collinear order, which may well not be the real one, and another order would have others.", "The spins are turned slightly, with all the electrons free to relax, and the energy is mapped on E = −Σ J e·e over pairs of unit vectors, so a positive J favours parallel spins.", "The Curie–Weiss temperature is much rougher than an ordering temperature, and can have the wrong sign where couplings compete.", "A coupling's neighbours are the number of such pairs that an atom of its first site has, on average.", "The remaining notes are on the crystal's structure and ground state.", "r²SCAN puts the magnetic metals Cr, Fe and Co too low in energy beside many of their compounds, so one that has been made can seem unstable, most of all where that element is among its competing phases.", "r²SCAN can give a metal moments that are too large, or that the real one lacks, and can choose the wrong order."], "values": {"curie_temperature_K": 564, "mean_field_temperature_K": 917, "curie_weiss_temperature_K": 917, "model_keeps_the_order": true, "magnon_bandwidth_meV": 577, "mean_spins_with_what_they_induce_μB": {"Fe": 1.58}, "chief_couplings": [{"pair": "Fe–Fe", "distance_Å": 3.57, "neighbours": 2, "J_meV": 33.1}, {"pair": "Fe–Fe", "distance_Å": 3.84, "neighbours": 3, "J_meV": 53.1}, {"pair": "Fe–Fe", "distance_Å": 5.24, "neighbours": 6, "J_meV": 7.8}, {"pair": "Fe–Fe", "distance_Å": 6.65, "neighbours": 6, "J_meV": -5.0}, {"pair": "Fe–Fe", "distance_Å": 7.55, "neighbours": 12, "J_meV": 0.7}, {"pair": "Fe–Fe", "distance_Å": 8.47, "neighbours": 6, "J_meV": 1.2}]}, "structure": {"cell": {"a": 6.651, "c": 3.57}, "sites": [["Zr", "3f", 0.4058, 0, 0], ["Fe", "2d", "1/3", "2/3", 0.5], ["Zn", "3g", 0.7659, 0, 0.5]], "relaxed_in": "r²SCAN", "starting_structure": "a guess, made by putting other elements into a known structure and scaling its cell"}, "ground_state": {"method": "r²SCAN", "program": "dft", "energy_above_hull_meV_per_atom": 157, "magnetic_order": "ferromagnetic"}, "notes_on_the_results": {"notes": ["In this calculation it is a metal. The moment on Zr (0.34 μB) counts as induced, and not as a spin. Induced moments are by Hirshfeld's partitioning.", "All of one atom's couplings add up to: Fe +237 meV. The model fades them out between 12 and 24 Å, and each sum is of the faded ones, though the chief couplings are given whole.", "In the model this order is stable against every small turn, so no spiral, canting or other order lies lower.", "The magnons are from linear spin-wave theory without anisotropy, and the long waves' energy doesn't go as the square of their wavevector, so no stiffness is given for them. The higher magnons would be broadened by the electrons' spin flips.", "The response is on a k-mesh of 896 points, with a smearing of 0.1 eV.", "A metal's distant couplings converge slowly. In our test on 142 metals of up to 16 atoms, by the force theorem, a k-mesh 1.5 times as fine, with the couplings faded out by 36 Å, changed the mean-field temperature by a median 1%. It changed those stiffnesses and magnon speeds that we would give as values by a median 3%, and one in ten by over 14%, and it reversed the order's stability against small turns in 9 of the metals."]}, "run_times": {"this_property": ["r²SCAN single point (8 atoms, 128 k-points, spin-polarised, light settings): 13 s on 4 vCPUs (AMD EPYC).", "r²SCAN single point with exchange couplings (8 atoms, 896 k-points, spin-polarised): 8.1 min on 16 vCPUs (Intel Xeon).", "UppASD, classical Heisenberg Monte Carlo temperature scan with the model's ground state and spin waves (2 spins and 840 couplings per cell, supercells of some thousands of spins): 12 min on 2 vCPUs (AMD EPYC).", "Together these used 2.6 vCPU-hours."]}}